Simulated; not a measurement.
{"material": "amorphous Sr₀.₇La₀.₃O₀.₇N₀.₃ on monolayer WS₂", "family": "amorphous insulators on monolayer channels", "design": {"channel": "WS2", "host": "Sr", "guest": "La", "share": 0.3, "nitrogen": 0.3}, "what": "band alignment of amorphous Sr₀.₇La₀.₃O₀.₇N₀.₃ and monolayer WS₂, as the mean of 16 stacks", "method": "A stack is periodic, with one perfect trigonal prismatic sheet of 12 formula units between the two faces of a film of the insulator. The film was melted and quenched alone by the learned potential PET-MAD, with every mass set to 25 u, and four hydrogens on each face, which extra anions balance (two H₂O in an oxide). Restraints kept it within 21 Å, the anions apart, and each hydrogen on an anion near its face. That potential, with D3's dispersion, laid the sheet on the film and set the stack's height. Then r²SCAN+rVV10 relaxed its atoms for up to about eight steps at Γ, and r²SCAN at one other k-point lined up the sheet and the film's middle by the potentials at their atoms. The insulator's edges are medians over 6 cells of the glass alone, which PET-MAD quenched and r²SCAN relaxed. They are from PBE0 with 1/ε∞ of exact exchange, in one snapshot of PET-MAD's zero-point and 300 K vibrations. The sheet is cut from the 2H crystal, as r²SCAN+rVV10 relaxes that. Its edges are the free sheet's in HSE06, each moved as spin–orbit coupling moves r²SCAN's. The code is our DFT code, but for the crystal, the spin–orbit shifts and the glass's ε∞, which are VASP's. The optical permittivity is from r²SCAN in VASP.", "check_against_measurements": {"summary": "This method failed its check, against 20 barriers for holes by photoemission on MoS₂ and WS₂ of one or more layers. A change of insulator was 1.31 eV off (root mean square), where 0.5 was allowed and predicting no change gives 1.28. The values were 1.0 eV off, and the worst, one each of TiO₂ and ZnO, 2.5 eV. Three changes of channel on silica were 0.95 eV off, against 0.57. Six conduction edges by internal photoemission were from 0.4 eV too low to 1.4 eV too high. These figures are from before hydrogen was tethered to the anions in the melt. The channel's gap, which the barrier for electrons subtracts, is unchecked, as are the density, the permittivity and the bonds.", "properties": {}}, "caveats": ["The barriers rest on the dipoles of the film's faces, which the potential and the assumed amount of hydrogen set, and the standard errors leave that out. The potential feels no long-range field, and nothing keeps a film unpolarised. So a stack's barriers are for the film's middle, between faces whose own can differ by 2 eV. An insulator that is grown on a sheet may meet it quite differently, and its screening of the sheet's gap isn't included.", "A stack has a gap if r²SCAN gives it over 0.3 eV at its one k-point. The others are averaged in, and the mean is unsound if they are the majority.", "By our own rule, a cell is partly crystallised if its cations' strongest Bragg peak is over half a perfect crystal's. Glassy ones have 0.15 to 0.4 of it, and some lie between.", "The hybrid's gaps of these glasses can miss those of real films by about 2 eV either way. Silica's is 9.9 eV against a measured 8.9 (Afanas'ev and Stesmans, 2000).", "The quick quench leaves defects in some films, such as molecules of water, or silicon with under four anions."], "caution": "Some of these results are doubtful; see the notes after them.", "percent_of_stacks_with_a_gap": 0.0, "channel_gap_ev": 2.09, "values": {"electron_barrier_ev": null, "hole_barrier_ev": null, "insulator_gap_ev": 1.981, "density_g_cm3": 4.648, "optical_permittivity": 4.417}, "standard_errors_of_sampling": {"electron_barrier_ev": 0.132, "hole_barrier_ev": 0.093, "insulator_gap_ev": 0.106, "density_g_cm3": 0.054, "optical_permittivity": 0.042}, "standard_deviation_between_stacks_ev": 0.309, "with_the_glass_edges_from": {"r2scan": {"electron_barrier_ev": null, "hole_barrier_ev": null}, "hse06": {"electron_barrier_ev": null, "hole_barrier_ev": null}, "dielectric_dependent_pbe0_at_rest": {"electron_barrier_ev": null, "hole_barrier_ev": null}}, "partly_crystallised_but_counted_with_the_rest": {"stacks": "8 of 16", "cells_of_the_glass": "2 of 6"}, "estimate_for_four_sheets": {"how": "No such stack was calculated. Four free sheets' edges are placed by the potentials at their outermost sheet's atoms, in the monolayer's line-up. They are from a 6×6 k-mesh, which can widen the gap by about 0.1 eV.", "electron_barrier_ev": null, "hole_barrier_ev": null, "channel_gap_ev": 1.674}, "definitions": "The barrier for holes is the channel's valence edge less the insulator's, and that for electrons is the insulator's conduction edge less the channel's. By our own rule, the glass's valence edge passes over one filled level for every 20 anions, which in oxides usually puts it 0.2 to 0.7 eV under the highest, and with nitrogen can put it further. Its conduction edge passes over up to as many empty levels that are spread over fewer than ten atoms.", "notes_on_the_results": {"caveats": ["Half or more of this design's stacks partly crystallised, so its mean barriers aren't those of a wholly amorphous insulator."], "why_null": "Most of this design's stacks have no gap, so charge can cross their interfaces and pin the line-up. The mean barriers are left null, as are those of each stack with no gap."}, "run_times": ["r²SCAN and HSE06 on the channel in our DFT code, 2 runs (3 to 12 atoms): 22 to 28 s each on 16 vCPUs (AMD EPYC, Intel Xeon).", "melt, quench and vibrations of the glass with PET-MAD, 6 runs (100 atoms): 1,282 to 2,159 s each on 4 vCPUs (AMD EPYC).", "r²SCAN relaxation of the glass in our DFT code, 6 runs (100 atoms): 199 to 1,052 s each on 16 vCPUs (AMD EPYC, Intel Xeon).", "levels of the glass in our DFT code, once with HSE06 and twice with dielectric-dependent PBE0, 6 runs (100 atoms): 358 to 987 s each on 16 vCPUs (AMD EPYC, Intel Xeon).", "melt and quench of the film with PET-MAD, 16 runs (119 atoms): 1,651 to 2,405 s each on 4 vCPUs (AMD EPYC).", "relaxation of the sheet on the film with PET-MAD and D3, 16 runs (155 atoms): 292 to 1,172 s each on 4 vCPUs (AMD EPYC).", "r²SCAN+rVV10 relaxation of the stack in our DFT code, 16 runs (155 atoms): 101 to 219 s each on 16 vCPUs (AMD EPYC, Intel Xeon)."]}